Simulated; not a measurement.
{"formula": "Si2(CN2)N2", "space_group": "Aea2", "property": "point defect", "of": {"defect": "interstitial N"}, "method": {"name": "DD-RSH-CAM supercell at one k-point, with the atoms relaxed from where r²SCAN left them after a search in PBEsol, and corrected for its size, with r²SCAN's changes of energy in a larger supercell of 168 atoms", "program": "VASP 6.6.1, with our DFT code for the band gap and the permittivities, and pydefect 0.10.1 for the correction", "known_error": "This sort of defect wasn't checked systematically, but donors' levels deeper than 0.1 eV were 0.4 eV from measured ones on average, and anion vacancies' 0.2 eV; those tests had no larger supercell and no relaxation in the hybrid."}, "notes": ["Charges from +1 to −3 were calculated, in a supercell of 84 atoms whose images lie 10.9 Å apart. There, at one mean-value k-point, away from Γ, VASP relaxed 31 defect structures with PBEsol, and then, with r²SCAN, the best at each charge that the defect held. A relaxation stops, often at its first step in the second functional, once it is predicted to gain under 4 meV more in the first or 8 meV in the second, and that gain is counted. One that runs out of steps may have up to 50 meV left. The size correction (after Kumagai and Oba) uses a static permittivity of 4.9 to 8.8 by axis.", "Each charge's spin was chosen in PBEsol, at a k-point that splits degenerate levels, so a higher one may be the true one. Only its likeliest places were calculated, so a lower one may have been missed. Only the nearest neighbours are listed, so longer bonds may be left out.", "The remaining notes are on the crystal's structure and ground state.", "The gap in r²SCAN is typically 20 to 30% too narrow, by our tests."], "caution": "Some of these results are doubtful; see the notes after them.", "values": {"host_band_gap_eV": 7.46, "stable_charges": [1, 0, -1, -2, -3], "transition_levels": [{"charges": "+1/0", "above_valence_band_eV": 2.71, "below_conduction_band_eV": 4.75}, {"charges": "0/-1", "above_valence_band_eV": 3.36, "below_conduction_band_eV": 4.11}, {"charges": "-1/-2", "above_valence_band_eV": 4.46, "below_conduction_band_eV": 3.01}, {"charges": "-2/-3", "above_valence_band_eV": 5.84, "below_conduction_band_eV": 1.62}], "capture_of_a_carrier": {"charge_before": 0, "captures": "electron", "zero_phonon_line_eV": 4.11, "relaxation_energy_eV": 1.34, "mean_phonon_energy_meV": 133, "huang_rhys_factor": null, "classical_barrier_to_nonradiative_capture_eV": 1.43, "emission_peak_if_radiative_eV": 2.77, "emission_width_at_300_K_eV": 1.0}}, "structure": {"cell": {"a": 5.469, "b": 13.925, "c": 4.85}, "sites": [["Si", "8b", 0.0971, 0.2023, 0], ["C", "4a", 0, 0, 0.0489], ["N", "8b", 0.0286, 0.0856, 0.0551], ["N", "8b", 0.1257, 0.2281, 0.6543]], "relaxed_in": "r²SCAN", "starting_structure": "a calculated one from the Materials Project"}, "ground_state": {"method": "r²SCAN", "program": "our DFT code", "energy_above_hull_meV_per_atom": 85, "magnetic_order": "none"}, "notes_on_the_results": {"notes": ["VASP then relaxed the perfect cell and five of the defect's structures in DD-RSH-CAM, on the same lattice. The perfect cell's atoms moved by up to 0.06 Å, which gained 0.23 eV, and the defect's structures were given the same moves beforehand. The valence-band top is the perfect cell's highest level, moved by r²SCAN's step from its k-point to the true top. The gap of 7.46 eV is DD-RSH-CAM's by our DFT code on r²SCAN's structure, plus the 0.02 eV by which relaxing widened it at the cell's k-point. DD-RSH-CAM's share of exact exchange falls from 100% at short range to 30% at long range, which is the inverse of the crystal's electronic permittivity, and is half way between at 0.4 Å.", "With r²SCAN, VASP also relaxed the states that are stable or nearly so in a larger supercell, of 168 atoms whose images lie 13.9 Å apart, and corrected them likewise. That changed their energies by −0.05 eV at +1, −0.02 eV at 0, −0.01 eV at −1, +0.05 eV at −2 and +0.14 eV at −3. DD-RSH-CAM wasn't run in that cell, and its energies at those charges are given the same changes.", "As the Fermi level rises through the gap, the defect's charge goes from +1 to 0, then −1, then −2, then −3. (+1/0) lies 2.71 eV above the valence-band top and 4.75 eV below the conduction-band bottom. (0/−1) lies 3.36 eV above the valence-band top and 4.11 eV below the conduction-band bottom. (−1/−2) lies 4.46 eV above the valence-band top and 3.01 eV below the conduction-band bottom. (−2/−3) lies 5.84 eV above the valence-band top and 1.62 eV below the conduction-band bottom.", "Counting from the valence-band top, the study from r²SCAN's energies, in HSE06's gap of 5.8 eV, has (+1/0) at 1.58 eV; (0/−1) at 2.31 eV; (−1/−2) at 3.43 eV; (−2/−3) at 4.70 eV. That puts (+1/0) 4.20 eV, (0/−1) 3.46 eV, (−1/−2) 2.34 eV and (−2/−3) 1.07 eV below HSE06's conduction-band bottom.", "At a charge of −3, it has 2 C at 1.35 Å. At a charge of −2, with one unpaired electron and 71% of the atoms' spin on one N, it has 2 C at 1.41 Å. At a charge of −1, it has 1 N at 1.37 Å, and one N atom has moved 1.2 Å off its site. At a charge of 0, with one unpaired electron and 62% of the atoms' spin on one N, it has 1 N at 1.28 Å, and one N atom has moved 1.3 Å off its site. At a charge of +1, it has 1 N at 1.24 Å and 1 C at 1.34 Å.", "The defect's own relaxation in DD-RSH-CAM gained 0.31 eV at +1, 0.23 eV at 0, 0.26 eV at −1, 0.10 eV at −2 and 0.15 eV at −3.", "At a charge of 0 the defect can capture an electron from the conduction-band bottom, which frees 4.11 eV. The atoms then move, by 2.4 amu^½ Å in mass-weighted distance, and give 1.34 eV to phonons, so the emission peaks at 2.77 eV. Of that relaxation, 0.26 eV is the correction for the cell's size, mostly for the ions' polarisation beyond it. The motion and its forces are only those within the cell. By the forces that set off that motion, the phonons' mean energy is 133 meV, and so the Huang–Rhys factor is 10. That makes the band 1.00 eV wide at half its height in the cold, and 1.00 eV at 300 K. The two states' parabolas cross 1.4 eV up, which is the classical barrier to capture without light. Any error in DD-RSH-CAM's gap passes into these energies. Stiff modes rule the phonons' mean energy, and far softer ones the atoms' motion, so that Huang–Rhys factor can't be trusted. This hybrid's light wasn't checked against measurement.", "In the study in r²SCAN, the last electron at a charge of −3 is bound hardly more deeply, if at all, than one that traps itself in the perfect crystal, which gains 1.38 eV with its self-interaction avoided. So it may belong or pass to the host, and that charge may not be stable."]}, "run_times": {"this_property": ["Our DFT code, r²SCAN DFPT permittivity and Born charges with their ground state (14 atoms, 75 k-points, 75-point k-mesh for the density and further k-points of its own for the field's response): 8 s on 16 vCPUs (AMD EPYC).", "Our DFT code, RPA@r²SCAN dielectric matrix at one q-point with its ground state (14 atoms, 6 k-points, 770 empty bands, 150 eV screening cutoff): 28 s on 16 vCPUs (AMD EPYC).", "Our DFT code, DD-RSH-CAM single point (14 atoms, 36 k-points): 24 s on 16 vCPUs (AMD EPYC).", "Our DFT code, DD-RSH-CAM's screened stand-in single point with band energies (14 atoms, 36 k-points, bands at 5 k-points): 42 s on 16 vCPUs (AMD EPYC).", "Our DFT code, r²SCAN single point (14 atoms, 75 k-points): 8 s on 4 vCPUs (AMD EPYC).", "Our DFT code, HSE06 single point with band energies (14 atoms, 36 k-points, bands at 5 k-points): 26 s on 16 vCPUs (AMD EPYC).", "Our DFT code, r²SCAN single point with band energies (14 atoms, 144 k-points, bands at 4 k-points): 12 s on 4 vCPUs (AMD EPYC).", "Our DFT code, r²SCAN DFPT Γ-point phonons, permittivity and Born charges with their ground state (14 atoms, 75 k-points, 75-point k-mesh for the density and further k-points of its own for the field's response): 12 s on 16 vCPUs (AMD EPYC).", "pydefect, finite-size charge corrections, 43 runs: 1 to 3 s each on 4 vCPUs, summing to 86 s.", "Its runs, timed or not, include those on the perfect crystal, and the semilocal search for the defect's structures."]}}